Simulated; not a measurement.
{"formula": "TmCrO3", "space_group": "Pnma", "property": "magnetic ordering temperature, exchange couplings and magnons", "method": {"name": "r²SCAN+U (U = 1 eV on Cr) fit to collinear orders' energies, with a classical Monte Carlo", "program": "Our DFT code and UppASD 6.0.2", "known_error": "On oxides and fluorides with a U it was mostly too low, and came within a quarter of the measured ordering temperature for 7 of 9 in our first test but only 1 of 11 in a second, where it gave 0.1 to 2 times the measured one, and it was far too high for a ferromagnetic iodide."}, "notes": ["The couplings are from the energies of collinear orders, with the relaxed crystal held. 20 runs were made, in cells of up to 40 atoms. The k-meshes have 24 to 54 points.", "The magnons are from linear spin-wave theory without anisotropy.", "The Curie–Weiss temperature is much rougher than an ordering temperature, and can have the wrong sign where couplings compete.", "A coupling's neighbours are the number of such pairs that an atom of its first site has, on average.", "With the same couplings, quantum spins S would have mean-field and Curie–Weiss temperatures (S + 1)/S times as large as these classical ones.", "With a U the couplings and magnons may still be too strong. Classical spins order too low, which can hide that in the temperature.", "The remaining notes are on the crystal's structure and ground state.", "Tm is calculated as trivalent, with its 4f electrons held in the core, so their moment and levels are left out. Its PAW file is pslibrary's, regenerated with an added f projector that was set by agreement with VASP.", "Tm's empty 4f level may really lie below the conduction band, and narrow the gap.", "In our tests on oxides, the gap in r²SCAN with a U missed measured ones by 0.5 eV on average, and was about as often too wide as too narrow.", "r²SCAN+U can choose the wrong magnetic order, or give one to a crystal that really has none."], "caution": "The crystal's structure or ground state is in some doubt; see the notes after the results.", "structure": {"cell": {"a": 5.503, "b": 7.476, "c": 5.169}, "sites": [["Tm", "4c", 0.072, 0.25, 0.4791], ["Cr", "4a", 0, 0, 0], ["O", "4c", 0.4578, 0.25, 0.6168], ["O", "8d", 0.1955, 0.5589, 0.6896]], "relaxed_in": "r²SCAN+U (U = 1 eV on Cr)", "starting_structure": "a calculated one from the Materials Project"}, "values": {"neel_temperature_without_4f_moments_K": 55, "mean_field_temperature_without_4f_moments_K": 79, "curie_weiss_temperature_without_4f_moments_K": -82, "model_keeps_the_order": true, "magnon_bandwidth_meV": 15, "fastest_magnon_speed_km_per_s": 5.1, "slowest_magnon_speed_km_per_s": 3.6, "mean_spins_with_what_they_induce_μB": {"Cr": 3.0}, "chief_couplings": [{"pair": "Cr–Cr", "distance_Å": 3.74, "neighbours": 2, "spins": "opposed", "J_meV": -1.94}, {"pair": "Cr–Cr", "distance_Å": 3.78, "neighbours": 4, "spins": "opposed", "J_meV": -4.23}, {"pair": "Cr–Cr", "distance_Å": 5.17, "neighbours": 2, "spins": "parallel", "J_meV": 0.08}, {"pair": "Cr–Cr", "distance_Å": 5.31, "neighbours": 4, "spins": "parallel", "J_meV": -0.12}, {"pair": "Cr–Cr", "distance_Å": 5.31, "neighbours": 4, "spins": "parallel", "J_meV": -0.03}, {"pair": "Cr–Cr", "distance_Å": 5.5, "neighbours": 2, "spins": "parallel", "J_meV": -0.21}, {"pair": "Cr–Cr", "distance_Å": 6.38, "neighbours": 4, "spins": "opposed", "J_meV": -0.02}, {"pair": "Cr–Cr", "distance_Å": 7.48, "neighbours": 2, "spins": "parallel", "J_meV": 0.14}, {"pair": "Cr–Cr", "distance_Å": 7.55, "neighbours": 2, "spins": "parallel", "J_meV": 0.13}]}, "measured": ["The measured magnetic order of its Cr atoms is antiferromagnetic, with Cr in a canted G-type pattern, at 3.5 K, by neutron diffraction, on a powder (Sharma et al., arXiv:2511.07579, 2025).", "The measured Néel temperature of its Cr atoms is 125 K, by magnetic susceptibility, on a polycrystal (Sharma et al., arXiv:2511.07579, 2025).", "A real order can be non-collinear, or repeat over a longer distance than any of the few arrangements that are calculated."], "ground_state": {"method": "r²SCAN+U", "program": "our DFT code", "energy_above_hull_meV_per_atom": 0, "magnetic_order_without_4f_moments": "antiferromagnetic"}, "notes_on_the_results": {"notes": ["They are fitted to E = −Σ J e·e over pairs of unit vectors, so a positive J favours parallel spins. There are 10 couplings, out to 7.6 Å, which take in those of longer bonds. Of the couplings, 1 is too small to tell from none, and taken as none. The fit misses the energies by 0.02 meV per spin, where those energies span 21 meV per spin. The 4f spins of Tm are left out, since those electrons are held in the core. So these results are for the other spins alone. In the real crystal the 4f spins couple to those, which can change the order, its temperature and its magnons, most where the other spins' own couplings are weak.", "All of one atom's couplings add up to: Cr +20.5 meV. In such a sum each counts as positive where it favours this order. In the model, parallel spins lie 21 meV per spin above this order, with the structure held.", "In the model this order is stable against every small turn, so no spiral, canting or other order lies lower.", "The remaining notes are on the crystal's structure and ground state.", "Learned potentials relaxed some other structures of this formula and put them higher, and DFT didn't calculate them, so one may still be lower."]}, "run_times": {"this_property": ["Our DFT code, r²SCAN+U single point, 4 runs (20 atoms, 54 k-points, spin-polarised): 24 to 28 s each on 4 vCPUs (AMD EPYC), summing to 1.8 min.", "Our DFT code, r²SCAN+U single point, 16 runs (40 atoms, spin-polarised): from 11 s to 31 s (both of those: 3×3×3 k-mesh) on 16 vCPUs (AMD EPYC), summing to 5.4 min.", "UppASD, classical Heisenberg Monte Carlo temperature scan with the model's ground state and spin waves (4 spins and 52 couplings per cell, supercells of some thousands of spins): 27 s on 16 vCPUs (AMD EPYC).", "Together these used 1.7 vCPU-hours."]}}